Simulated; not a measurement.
{"formula": "Cr2MnSi6", "space_group": "C222", "property": "altermagnetism and spin splitting", "method": {"name": "r²SCAN", "program": "dft", "known_error": "Its classing of a given order agreed with a second analysis for all 137 antiferromagnets in our tests, so it is as sure as the calculated order and structure."}, "notes": ["The remaining notes are on the crystal's structure and ground state.", "r²SCAN puts the magnetic metals Cr, Fe and Co too low in energy beside many of their compounds, so one that has been made can seem unstable, most of all where that element is among its competing phases.", "r²SCAN can give a metal moments that are too large, or that the real one lacks, and can choose the wrong order."], "caution": "The crystal's structure or ground state is in some doubt; see the notes after the results.", "structure": {"cell": {"a": 4.339, "b": 7.589, "c": 6.336}, "sites": [["Cr", "4k", 0.25, 0.25, 0.6648], ["Mn", "2a", 0, 0, 0], ["Si", "4g", 0, 0.3333, 0], ["Si", "8l", 0.2497, 0.0837, 0.3337]], "relaxed_in": "r²SCAN", "starting_structure": "a calculated one from the Alexandria database"}, "values": {"is_altermagnet": false, "largest_spin_moment_within_a_sphere_μB": 1.29}, "ground_state": {"method": "r²SCAN", "program": "dft", "energy_above_hull_meV_per_atom": 69, "magnetic_order": "antiferromagnetic", "kind_of_order_is_decided_in_this_method": false}, "notes_on_the_results": {"notes": ["In the calculated order, spins are parallel out to 3.05 Å, and opposed in all of the Cr–Mn pairs at 4.32 Å and in all of the Cr–Cr pairs at 4.34 Å. The real crystal's pattern can be another.", "It isn't an altermagnet, since a translation takes one spin's atoms to the other's, which makes the two spins' bands the same at every k-point. None of the orders that were searched is one.", "The remaining notes are on the crystal's structure and ground state.", "The magnetic order is undecided, since the lowest states are too close to rank with confidence.", "In its magnetic order, a distortion shifts atoms by up to 0.02 Å, which is averaged out in the structure that is given."]}}